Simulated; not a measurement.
{"formula": "Pd2Sn", "space_group": "Pnma", "property": "core-level shift in X-ray photoemission", "of": {"line": "Sn 3d", "reference": "white tin, in space group 141"}, "method": {"name": "r²SCAN without spin–orbit coupling, with a core electron lifted to the Fermi level on one atom in a supercell of 48 atoms, and the valence electrons relaxed (ΔSCF). Our own script subtracts the reference crystal's result", "program": "VASP 6.6.1", "known_error": "In our tests on 43 lines of metals it missed the measured shifts by 0.3 eV on average, and Pd's and Pt's in intermetallics were about 0.6 too high."}, "notes": ["A positive shift is a higher binding energy than the reference's. The initial-state part is from the level's depth in the ground state, and the screening part is positive where the hole is screened less well than in the reference. Satellites, vibrations and surfaces are left out.", "The level's depth is from the crystal's own cell, and the screening part from two runs of the supercell with the same settings, with the hole and without. There the hole's atom is a species of its own, and the others may have softer PAW files.", "The reference was calculated at its measured structure."], "structure": {"cell": {"a": 5.701, "b": 4.335, "c": 8.16}, "sites": [["Pd", "4c", 0.0479, 0.25, 0.2079], ["Pd", "4c", 0.1718, 0.25, 0.5603], ["Sn", "4c", 0.205, 0.25, 0.8881]], "relaxed_in": "r²SCAN", "starting_structure": "a calculated one from the Materials Project"}, "values": {"binding_energy_from_the_fermi_level_eV": 485.28, "binding_energy_shift_eV": 0.38, "initial_state_part_eV": 0.16, "screening_part_eV": 0.22, "counted_from": "the Fermi level", "reference_counted_from": "the Fermi level"}, "ground_state": {"method": "r²SCAN", "program": "our DFT code", "energy_above_hull_meV_per_atom": 0, "magnetic_order": "none"}, "run_times": {"this_property": ["VASP, r²SCAN ground state with its core levels, 2 runs: 51 s (2 atoms, 4,320 k-points) and 7.1 min (12 atoms, 450 k-points) on 16 vCPUs (AMD EPYC).", "VASP, r²SCAN ΔSCF core-level binding energy from a ground state and a core-hole run, 2 runs: 2.8 min (32 atoms, 3×3×3 k-mesh) and 12 min (48 atoms, 32 k-points) on 16 vCPUs (AMD EPYC).", "Together these used 6.0 vCPU-hours.", "Its runs, timed or not, include those on its reference."]}}